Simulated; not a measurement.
{"formula": "FeNi3Pt4", "space_group": "I4/mmm", "property": "optical response and colour of a metal", "method": {"name": "r²SCAN", "program": "dft", "known_error": "In our tests on 21 metals, its reflectance near 633 nm missed the measured one by 4 percentage points in the median, but by 19 to 28 in copper, TiN and AuAl₂, and in an earlier test by 38 in VN."}, "notes": ["The spectrum is that of independent particles, without local fields or spin–orbit coupling. The free electrons' damping isn't calculated, but taken as 0.1 eV. The transitions between bands are smeared by 0.1 eV, and their lifetimes, which would smooth peaks and dips, are left out.", "A reflectance is a flat surface's at normal incidence, and the colour is that of its mirror reflection in daylight. They and ε are means over polarisations. The film is free-standing and has that mean ε, and the sunlight is AM1.5G. The sphere is far smaller than the wavelength, and a value for a range is a mean over photon energy.", "These are the figures of the magnetic order that is given, and can change much with that order. The plasma energy and colour can be far off if the moments are false.", "The lowest plasmon is taken as the first energy at which ε₁ rises through zero with an ε₂ under 2, or under 5 if that zero is sharp.", "The remaining notes are on the crystal's structure and ground state.", "r²SCAN can give a metal moments that are too large, or that the real one lacks, and can choose the wrong order."], "structure": {"cell": {"a": 3.839, "c": 14.447}, "sites": [["Fe", "2a", 0, 0, 0], ["Ni", "2b", 0, 0, 0.5], ["Ni", "4e", 0, 0, 0.2515], ["Pt", "8g", 0, 0.5, 0.1248]], "relaxed_in": "r²SCAN", "starting_structure": "a calculated one from the Alexandria database"}, "values": {"unscreened_plasma_energy_of_free_electrons_eV": 6.11, "least_unscreened_plasma_energy_over_polarisations_eV": 5.53, "polarisation_of_plasmon_and_onset": "across c", "lowest_plasmon_eV": null, "interband_onset_eV": null, "reflectance_percent": {"450 nm": 68, "550 nm": 66, "633 nm": 66, "650 nm": 66}, "permittivity_at_633_nm": {"ε1": -9.8, "ε2": 28}, "interband_ε2": {"0.5 eV": 72, "0.75 eV": 59, "1 eV": 45, "1.25 eV": 37, "1.5 eV": 32, "2 eV": 27, "3 eV": 13, "5 eV": 5.6}, "plasmonic_quality_−ε1/ε2_at_633_nm": 0.35, "colour_CIELAB": {"L*": 85, "a*": 0, "b*": -1, "C*": 1}, "sunlight_absorbed_by_an_opaque_piece_percent": 30, "daylight_through_a_10_nm_film_percent": 15, "width_of_hyperbolic_range_eV": 0.0, "absorption_of_a_small_sphere_in_water_um2_per_um3": {"400 to 700 nm": 11, "700 to 1350 nm": 3.6}, "mean_interband_ε2_from_800_to_2500_nm": 48}, "ground_state": {"method": "r²SCAN", "program": "dft", "energy_above_hull_meV_per_atom": 0, "magnetic_order": "ferromagnetic"}, "notes_on_the_results": {"notes": ["The free electrons' plasma energy is 6.11 eV (6.4 across c and 5.5 along c). The plasmon is given for light polarised across c, where the crystal conducts best. That polarisation's ε₁ first rises through zero at 8.56 eV, but with an ε₂ of 3.4 that is too damped to count as a plasmon. With such a loss a zero counts only if its width is under a fifth of its energy, and this one's width is more than that energy. That polarisation has no plasmon up to 24 eV.", "For light polarised across c, the ε₂ of the transitions between bands is already over 1 at 0.3 eV, the lowest energy that is looked at, so no onset is given.", "The absorption of a small sphere of it in water has no strong, clear peak between 0.5 and 5 eV, but rises to 93 μm² per μm³ by 5 eV. The sphere's plasmon needs ε₁ near −3.5 and a small ε₂.", "From 6.86 eV to 8 eV, the highest that is looked at, ε₁ is negative for one polarisation and positive for another. But to count as hyperbolic it has to be larger in size than ε₂ in both, and no such range is 0.05 eV wide. Within that stretch it comes nearest at 7.25 eV, where ε is −0.45 + 3.9i across c and 0.43 + 3.6i along c."]}, "run_times": {"this_property": ["r²SCAN single point with independent-particle optics (8 atoms, 800 k-points, 74 empty bands, k·p interpolation between the k-points, spin-polarised): 78 min on 4 vCPUs (AMD EPYC)."]}}